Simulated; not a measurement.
{"formula": "SrTi4(PO4)6", "space_group": "R-3", "property": "lattice thermal conductivity", "of": {"temperature_K": 600}, "method": {"name": "the phonons' Boltzmann equation with three-phonon, four-phonon and isotope scattering, and wave-like tunnelling between branches, on forces from r²SCAN", "program": "The DFT code, phono3py 4.13 and FourPhonon 1.3, with our own scripts for the force constants", "known_error": "In our tests near 300 K, some in PBEsol, crystals that were too anharmonic for this method or had imaginary modes came out at 0.3 to 4 times the measured value."}, "notes": ["The crystal is taken as perfectly ordered, and any mixing of its elements on one kind of site, as in a solid solution, would usually lower the conductivity, and greatly if their masses differ widely.", "An element's sites are numbered in the order in which the structure lists them.", "Wavevectors q are in the reciprocal axes of the conventional cell.", "The remaining notes are on the crystal's structure and ground state.", "In a wide-gap oxide of Ti, V, Nb, Ta, Mo or W, the gap in r²SCAN is typically 0 to 15% below the measured edge of absorption, by our tests."], "caution": "Some of these results are doubtful; see the notes after them.", "values": {"conductivity_W_per_m_K": null}, "structure": {"cell": {"a": 8.323, "c": 22.684}, "sites": [["Sr", "3a", 0, 0, 0], ["Ti", "6c", 0, 0, 0.1492], ["Ti", "6c", 0, 0, 0.3548], ["P", "18f", 0.003, 0.2856, 0.7482], ["O", "18f", 0.0142, 0.1889, 0.0908], ["O", "18f", 0.0142, 0.8187, 0.1942], ["O", "18f", 0.0716, 0.2179, 0.4002], ["O", "18f", 0.0767, 0.2187, 0.6976]], "relaxed_in": "r²SCAN", "starting_structure": "a calculated one from the Materials Project"}, "ground_state": {"method": "r²SCAN", "program": "dft", "energy_above_hull_meV_per_atom": 0, "magnetic_order": "none"}, "notes_on_the_results": {"notes": ["The conductivity isn't settled, since at 600 K the calculated widths of its phonons are on average 8.8% of their frequencies, and we trust this perturbation theory only up to 8%. Without four-phonon scattering, whose calculated rates are unsure once they are so high, the mean width would be 5.3%. The fitted force constants give no imaginary phonon.", "The solution itself came to 1.29 W/(m K), as a mean over directions. That and the figures below may be far off, and count as no values. In our tests, crystals that were too anharmonic mostly came out at 0.4 to 0.9 times their measured conductivities, but CuI at 4 times. The force constants were fitted to the forces in 48 randomly displaced supercells, with Born charges found by perturbation theory with r²SCAN.", "By direction, the solution came to 1.29 W/(m K) in the plane of a and b, and 1.30 along c.", "The heat capacity is 2.75 MJ/(m³ K). In displacements as large as classical thermal motion's, the cubic forces are 18% of the harmonic ones. The strongest bonds set that figure, which says little of a loosely held atom. Over all the modes, most of which carry little heat, the phonons' widths are on average 8.8% of their frequencies, and would be 5.3% without four-phonon scattering. Four-phonon collisions make 29% of the scattering of those that carry the heat.", "Half of the heat is carried by phonons below 138 cm⁻¹, and nine tenths below 445, in a spectrum that reaches 1233 and whose widest gap runs from 670 to 972. Half is carried by free paths of over 0.62 nm, in modes that hold 5.8% of the heat capacity. Half is carried by phonons that are faster than 1.7 km/s, and half by those that live longer than 0.36 ps. These medians follow whichever modes still carry the heat, so more scattering can raise them.", "By frequency, in steps of 100 cm⁻¹ from zero, the shares of the heat are 37, 28, 13, 7, 9 and 2%, with 4% above 600. By branch, counted from the lowest at each wavevector, the first 6 carry 3, 14, 7, 6, 5 and 2%, and the other 99 together 63%.", "These are the 8 modes with the largest shares of the heat on this mesh of 225 wavevectors, each with its number of equivalent wavevectors, its frequency, speed and lifetime, and their joint share: branch 2 at q = (1/5, 0, 0), ×6, 41 cm⁻¹, 4.3 km/s, 2.5 ps, 7.0%; branch 2 at q = (0, 1/5, 1/3), ×6, 37 cm⁻¹, 2.6 km/s, 2.0 ps, 1.8%; branch 3 at q = (0, 0, 1/3), ×2, 36 cm⁻¹, 7.2 km/s, 1.2 ps, 1.5%; branch 2 at q = (1/5, 0, 1/3), ×6, 38 cm⁻¹, 2.8 km/s, 1.4 ps, 1.4%; branch 5 at q = (0, 1/5, 1/3), ×6, 75 cm⁻¹, 5.2 km/s, 0.36 ps, 1.2%; branch 5 at q = (1/5, 0, 1/3), ×6, 65 cm⁻¹, 4.6 km/s, 0.41 ps, 1.1%; branch 1 at q = (0, 0, 1/3), ×2, 22 cm⁻¹, 4.0 km/s, 0.65 ps, 1.0%; branch 2 at q = (0, 0, 1/3), ×2, 22 cm⁻¹, 4.0 km/s, 0.65 ps, 1.0%. The modes nearest Γ also stand for the longer waves that the mesh misses, so their shares, and those of the lowest frequencies, depend on the mesh. The four-phonon rates are sampled at random, so the lifetime and share of a mode that is scattered mostly that way can be far off.", "It would be 18% higher without four-phonon scattering, the same with one isotope of each element, and the same by relaxation times. Tunnelling between modes gives 75% of it, or 0.97 W/(m K), which is left out of the shares of the heat above. In grains of 100 nm, whose walls scatter every phonon, it is 1.29 W/(m K), or 100% as much. Of the heat in those grains, tunnelling aside, half is carried below 139 cm⁻¹ and nine tenths below 448, and the lowest three branches carry 23%. Tunnelling isn't calculated again for the mean values without four-phonon scattering, with one isotope of each element and in grains, but is held at 0.97 W/(m K).", "By the fitted force constants, the lowest optical mode at Γ is 51 cm⁻¹, moving the atoms mostly perpendicular to c, with 72% of its kinetic energy on Sr and 23% on O (14% on O4); and the lowest mode of the waves that double the cell, at q = (0, 1/2, 1), is 23 cm⁻¹, moving the atoms mostly perpendicular to c, with 69% of its kinetic energy on Sr and 26% on O (11% on O4). Under 40 cm⁻¹ the fit can be off by tens of cm⁻¹, and can hide a weak instability.", "At 600 K its phonons are strongly damped. Heat then also shifts their frequencies, which is left out, and can change the value by a third or more.", "A separate calculation of its harmonic spectrum, by frozen waves, found no imaginary mode at its own wavevectors."]}, "run_times": {"this_property": ["Drawing of randomly displaced supercells: 4 s on 4 vCPUs (AMD EPYC).", "r²SCAN single point, 52 runs: from 7 s (105 atoms, 2 k-points) to 43 s (175 atoms, 4 k-points) on 16 vCPUs (AMD EPYC), summing to 18 min.", "r²SCAN DFPT permittivity and Born charges with their ground state (35 atoms, 25 k-points, further k-points of its own for the field's response): 27 s on 16 vCPUs (AMD EPYC).", "phono3py and FourPhonon, phonon Boltzmann transport with three-phonon scattering and randomly sampled four-phonon processes, after a fit of force constants to given forces (35 atoms, 225 three-phonon q-points): 9.0 min on 16 vCPUs (Intel Xeon).", "Together these used 7.3 vCPU-hours."]}}